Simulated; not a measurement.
{"material": "amorphous SiO₂/largely crystalline HfO₂ with an oxide layer of 50% B and 50% Y", "family": "dipole layers between amorphous silica and largely crystalline hafnia", "design": {"dopant": "B", "codopant": "Y", "share": 50}, "added_cations_1e14_per_cm2": {"B": 3.63, "Y": 3.63}, "method": "Learned potentials made this structure. NEP89 quenched the two films, and PET-MAD relaxed them, and then, with every mass set to 25 u, melted the middle of the stack at 5000 K, held it at 3200 K for 4.5 ps, cooled it to 1400 K in 9 ps and then to 100 K, and relaxed it. r²SCAN at 500 eV (PAW, Γ point, dipole correction) then relaxed it for up to 12 steps, towards 0.12 eV/Å. Atoms tagged 0 stayed where the potentials put them, and those tagged 2 moved as one body. The undoped stacks' and crystalline oxides' values were calculated beforehand in the DFT code, with the same PAW files. A threshold shift is the vacuum step of a blank, which is the same stack with a layer of HfO₂, less this stack's.", "check_against_measurements": "This method missed its check: for six elements, differences between mean shifts were 0.32 V off, where 0.25 was allowed and predicting no change gives 0.44. That supports a large change's direction, and not its size. The other quantities are unchecked. No measured shift was compared for B. Measured with Y alone, in other stacks: −0.14 V for 0.1 nm of its oxide, and −0.22 V for 0.7 nm (Zheng et al., IEEE Transactions on Electron Devices, 2022).", "limits": "There is no silicon channel, gate metal or fixed charge, and the layer was put at the interface by hand. The potentials have no explicit long-range electrostatics. PET-MAD's energies favour large dipoles more than r²SCAN's do, so it probably exaggerates differences between layers. The slab's free faces can set its gap. The melt's height is fixed by an assumed volume for each oxide, which the added thickness mostly repeats.", "note": "This is one small glass. Its step scatters from glass to glass by 0.6 to 1.2 V, depending on the layer, so only the mean of many is a prediction. A state's shares are as the DFT code divides it among the atoms, and another division would give other shares.", "zero_of_the_shifts": "The blank only adds HfO₂ to HfO₂, which should shift nothing, yet its vacuum step lies 0.26 ± 0.05 V from that of the stack with no layer, for an unknown cause. So the zero of these shifts is unsure by about that much, and those from the blank were mostly more negative than the measured ones. This layer's mean shift is negative from the blank and positive from the stack with no layer, so the calculation doesn't show which way it moves a threshold.", "threshold_shift_of_all_cells_V": {"mean": -0.194, "standard_error": 0.08, "cells": 128, "mean_from_the_stack_with_no_layer": 0.071}, "r2SCAN": {"vacuum_step_hafnia_less_silica_eV": -2.778, "slab_gap_eV": 3.541, "highest_filled_state_shares": {"O": 0.96, "Si": 0.03, "Hf": 0.0, "B": 0.0, "Y": 0.01}, "lowest_empty_state_shares": {"O": 0.4, "Si": 0.0, "Hf": 0.6, "B": 0.0, "Y": 0.0}, "threshold_shift_V": 1.16, "largest_force_left_eV_per_angstrom": 0.073, "dopants": {"B": {"effective_coordination_number": 3.19, "oxygen_bond_angstrom": 1.391, "share_of_its_oxygens_on_Si": 0.58, "share_of_its_oxygens_on_Hf": 0.42}, "Y": {"effective_coordination_number": 4.91, "oxygen_bond_angstrom": 2.265, "share_of_its_oxygens_on_Si": 0.44, "share_of_its_oxygens_on_Hf": 0.5}}, "Si_O_Si_bridges": 38, "oxygens_on_one_Si": 20, "O_O_bonds": 0}, "structure_from_the_learned_potentials": {"cell_angstrom": [10.5, 10.5, 29.0], "elements": "O O O O O O Si Si O Si Si O Si Si O O O Si O O O O O Si O Si O O O O O O Si O O Si Si Si O Si O O O O Si O O O Si O O Si Si Si O Si O O O Si O Si O O O Si O O O Si O O O Hf O Hf O O Hf O O O O O Hf Hf O O O O O O Hf O Hf O O O O Hf O O O O O O Hf Hf Hf Hf O O Hf O O O Hf Hf O O O Hf O O O Hf Hf Hf O Hf O O O Hf Hf O O Hf O O O O O Hf O B Y B O Y O O O B O O O O O Y B O O Y", "tags": "01001011010111000000111110000110010111011001010100001110001000111111111121122112221212221211211211112221111212112222212221212222212112111211211111111111111111111111", "positions_angstrom": [[6.141, 8.973, 7.436], [0.466, 2.918, 11.342], [9.391, 1.949, 9.196], [10.166, 5.298, 6.39], [1.112, 7.821, 10.033], [6.963, 2.756, 8.549], [8.329, 3.192, 9.328], [1.738, 6.549, 16.727], [1.742, 6.793, 5.618], [3.711, 0.067, 10.346], [8.683, 5.002, 6.996], [8.741, 0.341, 11.324], [0.168, 4.357, 12.051], [1.63, 0.342, 14.057], [5.403, 3.307, 6.591], [3.148, 7.397, 7.795], [1.824, 9.548, 8.119], [3.17, 6.574, 6.39], [3.683, 3.306, 8.569], [4.172, 9.455, 9.186], [2.158, 0.764, 10.443], [9.114, 4.916, 12.085], [1.015, 5.496, 11.293], [4.21, 2.895, 10.068], [3.945, 9.939, 11.769], [0.199, 6.823, 6.141], [8.494, 9.266, 6.712], [4.538, 7.1, 5.662], [6.724, 8.22, 5.141], [3.034, 3.072, 11.17], [5.204, 7.192, 13.05], [7.877, 6.436, 6.775], [0.592, 8.653, 8.706], [4.215, 6.132, 10.784], [10.077, 9.801, 9.19], [9.016, 0.407, 9.709], [1.196, 7.106, 11.5], [7.91, 5.824, 15.943], [7.638, 0.006, 8.951], [8.083, 10.261, 12.712], [5.642, 1.924, 14.024], [3.407, 5.007, 6.642], [8.854, 4.558, 8.57], [2.596, 7.226, 12.383], [5.357, 8.448, 6.079], [0.489, 4.162, 13.629], [4.016, 9.436, 6.421], [4.678, 1.352, 10.039], [8.147, 7.855, 5.93], [7.968, 3.675, 6.311], [6.979, 1.038, 6.603], [7.304, 10.127, 7.424], [0.162, 4.688, 15.103], [5.53, 5.459, 10.098], [9.293, 5.59, 15.136], [4.506, 4.257, 7.558], [0.11, 7.644, 7.542], [5.345, 5.358, 8.471], [0.144, 8.069, 14.756], [3.329, 9.028, 7.87], [9.567, 7.525, 5.162], [6.842, 2.643, 6.939], [7.912, 3.334, 10.887], [0.28, 7.348, 16.99], [1.902, 1.568, 13.026], [1.844, 2.011, 11.472], [5.389, 3.886, 10.547], [8.734, 7.956, 19.126], [6.823, 6.228, 10.677], [3.97, 6.332, 12.37], [8.996, 9.088, 13.362], [3.1, 10.482, 14.698], [10.396, 3.508, 23.857], [10.211, 9.169, 18.428], [0.186, 2.319, 19.192], [10.395, 10.198, 22.332], [5.145, 9.08, 22.044], [7.827, 2.927, 18.783], [3.51, 3.681, 18.247], [5.144, 6.358, 21.845], [5.146, 3.828, 22.035], [6.893, 3.509, 23.854], [3.326, 2.333, 19.806], [8.645, 9.083, 22.039], [5.006, 0.95, 19.651], [6.895, 4.947, 22.325], [10.397, 6.314, 23.797], [10.393, 1.065, 23.809], [5.457, 7.82, 18.374], [1.644, 9.078, 22.04], [9.308, 0.554, 17.904], [3.409, 4.971, 20.103], [1.644, 7.606, 23.429], [10.414, 5.364, 20.119], [5.4, 3.95, 14.186], [8.646, 3.833, 22.043], [1.246, 8.065, 19.208], [5.73, 9.921, 15.48], [6.755, 9.356, 12.463], [5.122, 6.295, 19.602], [5.152, 1.107, 21.848], [8.645, 6.36, 21.842], [3.392, 8.754, 23.859], [0.713, 0.827, 15.322], [3.484, 7.477, 19.936], [2.872, 7.685, 16.848], [1.761, 6.275, 19.811], [1.645, 2.359, 23.433], [0.398, 1.782, 16.968], [5.144, 7.607, 23.432], [7.01, 1.933, 15.944], [8.055, 5.485, 17.565], [10.397, 4.945, 22.326], [3.395, 6.311, 23.801], [1.649, 6.355, 21.843], [10.393, 8.755, 23.856], [3.395, 10.192, 22.331], [8.635, 6.067, 19.498], [6.894, 6.315, 23.8], [6.895, 8.756, 23.857], [8.646, 1.113, 21.848], [1.672, 1.127, 19.738], [1.647, 3.826, 22.039], [5.199, 4.879, 18.149], [3.396, 3.506, 23.856], [3.396, 4.944, 22.326], [8.644, 7.61, 23.427], [5.146, 2.361, 23.43], [3.397, 1.064, 23.8], [8.755, 1.42, 19.629], [1.641, 1.106, 21.85], [6.898, 5.452, 20.219], [10.472, 7.612, 12.416], [6.895, 10.198, 22.332], [6.608, 3.516, 17.311], [0.875, 9.704, 13.211], [5.19, 2.306, 18.166], [8.645, 2.36, 23.434], [1.539, 10.354, 18.117], [10.345, 10.378, 20.211], [6.899, 1.066, 23.808], [4.559, 3.457, 16.013], [6.927, 0.352, 20.018], [3.287, 8.839, 18.475], [9.192, 8.922, 16.557], [10.128, 8.125, 15.958], [6.839, 8.851, 16.9], [10.407, 8.672, 13.434], [4.605, 10.321, 17.98], [4.75, 9.32, 13.542], [1.469, 5.608, 15.46], [6.953, 4.437, 12.868], [3.365, 10.255, 20.203], [6.874, 1.543, 14.616], [2.074, 5.43, 17.929], [3.995, 4.964, 13.271], [7.257, 7.218, 15.526], [7.83, 0.946, 13.834], [6.831, 4.651, 15.55], [7.406, 7.165, 12.524], [7.927, 4.205, 11.935], [10.405, 3.507, 16.179], [2.326, 2.313, 17.336], [4.428, 1.132, 16.08]]}, "structure_after_r2SCAN": {"cell_angstrom": [10.5, 10.5, 29.0], "elements": "O O O O O O Si Si O Si Si O Si Si O O O Si O O O O O Si O Si O O O O O O Si O O Si Si Si O Si O O O O Si O O O Si O O Si Si Si O Si O O O Si O Si O O O Si O O O Si O O O Hf O Hf O O Hf O O O O O Hf Hf O O O O O O Hf O Hf O O O O Hf O O O O O O Hf Hf Hf Hf O O Hf O O O Hf Hf O O O Hf O O O Hf Hf Hf O Hf O O O Hf Hf O O Hf O O O O O Hf O B Y B O Y O O O B O O O O O Y B O O Y", "tags": "01001011010111000000111110000110010111011001010100001110001000111111111121122112221212221211211211112221111212112222212221212222212112111211211111111111111111111111", "positions_angstrom": [[6.141, 8.973, 7.436], [0.501, 2.915, 11.12], [9.391, 1.949, 9.196], [10.166, 5.298, 6.39], [1.173, 7.832, 9.992], [6.963, 2.756, 8.549], [8.333, 3.184, 9.307], [1.951, 6.485, 16.408], [1.742, 6.793, 5.618], [3.739, 0.11, 10.28], [8.683, 5.002, 6.996], [8.83, 0.347, 11.282], [0.23, 4.339, 11.849], [1.713, 0.267, 13.843], [5.403, 3.307, 6.591], [3.148, 7.397, 7.795], [1.824, 9.548, 8.119], [3.17, 6.574, 6.39], [3.683, 3.306, 8.569], [4.172, 9.455, 9.186], [2.2, 0.801, 10.29], [9.195, 4.944, 11.902], [1.115, 5.481, 11.16], [4.254, 2.908, 10.051], [3.922, 10.022, 11.726], [0.199, 6.823, 6.141], [8.494, 9.266, 6.712], [4.538, 7.1, 5.662], [6.724, 8.22, 5.141], [3.081, 3.069, 11.155], [5.256, 7.167, 12.975], [7.877, 6.436, 6.775], [0.592, 8.653, 8.706], [4.25, 6.18, 10.719], [10.077, 9.801, 9.19], [9.029, 0.413, 9.672], [1.247, 7.082, 11.42], [8.045, 5.814, 15.669], [7.638, 0.006, 8.951], [8.183, 10.227, 12.629], [5.775, 1.969, 13.871], [3.407, 5.007, 6.642], [8.854, 4.558, 8.57], [2.62, 7.218, 12.341], [5.357, 8.448, 6.079], [0.557, 4.053, 13.408], [4.016, 9.436, 6.421], [4.743, 1.371, 10.007], [8.147, 7.855, 5.93], [7.968, 3.675, 6.311], [6.979, 1.038, 6.603], [7.304, 10.127, 7.424], [0.292, 4.632, 14.863], [5.565, 5.474, 10.073], [9.426, 5.534, 14.883], [4.506, 4.257, 7.558], [0.11, 7.644, 7.542], [5.345, 5.358, 8.471], [0.331, 8.007, 14.57], [3.329, 9.028, 7.87], [9.567, 7.525, 5.162], [6.842, 2.643, 6.939], [7.918, 3.309, 10.869], [0.491, 7.24, 16.775], [1.876, 1.543, 12.868], [1.864, 2.019, 11.329], [5.412, 3.912, 10.56], [9.049, 7.872, 18.963], [6.881, 6.219, 10.616], [4.002, 6.34, 12.302], [9.105, 9.085, 13.315], [3.186, 10.464, 14.512], [10.673, 3.426, 23.526], [10.458, 9.086, 18.181], [0.414, 2.234, 18.943], [10.672, 10.116, 22.0], [5.422, 8.998, 21.713], [8.152, 2.938, 18.564], [3.758, 3.641, 17.896], [5.421, 6.276, 21.514], [5.422, 3.746, 21.704], [7.17, 3.427, 23.523], [3.607, 2.272, 19.502], [8.922, 9.001, 21.707], [5.264, 0.886, 19.329], [7.172, 4.865, 21.994], [10.674, 6.232, 23.465], [10.67, 0.983, 23.477], [5.721, 7.781, 18.042], [1.921, 8.996, 21.708], [9.519, 0.475, 17.626], [3.678, 4.919, 19.787], [1.921, 7.524, 23.097], [10.702, 5.273, 19.802], [5.472, 3.98, 14.038], [8.923, 3.751, 21.711], [1.527, 8.005, 18.919], [5.894, 9.97, 15.218], [6.866, 9.312, 12.358], [5.398, 6.257, 19.275], [5.429, 1.025, 21.516], [8.922, 6.278, 21.511], [3.669, 8.672, 23.527], [0.784, 0.715, 15.113], [3.747, 7.411, 19.594], [3.076, 7.633, 16.509], [2.032, 6.202, 19.484], [1.922, 2.277, 23.102], [0.56, 1.728, 16.717], [5.421, 7.525, 23.1], [7.196, 1.981, 15.76], [8.265, 5.519, 17.285], [10.674, 4.863, 21.994], [3.672, 6.23, 23.469], [1.926, 6.273, 21.511], [10.67, 8.673, 23.524], [3.672, 10.11, 21.999], [8.921, 5.983, 19.216], [7.171, 6.233, 23.468], [7.172, 8.674, 23.526], [8.923, 1.031, 21.516], [1.966, 1.083, 19.388], [1.924, 3.744, 21.707], [5.45, 4.848, 17.857], [3.673, 3.424, 23.524], [3.673, 4.862, 21.994], [8.921, 7.528, 23.096], [5.423, 2.279, 23.098], [3.674, 0.982, 23.468], [9.016, 1.356, 19.349], [1.918, 1.024, 21.519], [7.162, 5.387, 19.904], [10.464, 7.548, 12.286], [7.172, 10.116, 22.001], [6.895, 3.496, 17.132], [0.982, 9.621, 12.991], [5.468, 2.28, 17.9], [8.922, 2.278, 23.103], [1.778, 10.261, 17.812], [10.609, 10.3, 19.904], [7.176, 0.984, 23.476], [4.566, 3.453, 15.83], [7.186, 0.277, 19.695], [3.498, 8.783, 18.154], [9.352, 8.781, 16.368], [10.309, 8.018, 15.765], [7.029, 8.863, 16.567], [10.496, 8.622, 13.28], [4.814, 10.287, 17.676], [4.848, 9.287, 13.369], [1.614, 5.551, 15.155], [7.058, 4.548, 12.792], [3.621, 10.183, 19.888], [7.008, 1.571, 14.449], [2.339, 5.369, 17.594], [4.03, 4.956, 13.168], [7.419, 7.197, 15.166], [7.948, 0.938, 13.708], [6.922, 4.659, 15.386], [7.521, 7.121, 12.45], [7.997, 4.244, 11.841], [10.576, 3.479, 15.977], [2.502, 2.199, 17.14], [4.532, 1.127, 15.827]]}, "run_times": ["melt and quench of 2 cells with the learned potential PET-MAD, 64 runs (164 atoms): 2,114 to 5,485 s each on 4 vCPUs (AMD EPYC, Intel Xeon).", "r²SCAN relaxation, 128 runs (164 atoms): 118 to 1,173 s each on 16 vCPUs (AMD EPYC, Intel Xeon).", "HSE06 single point, 4 runs (164 atoms): 602 to 1,145 s each on 16 vCPUs (Intel Xeon)."]}